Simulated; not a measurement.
{"formula": "CaPdAuSi2", "space_group": "I-4m2", "property": "optical response and colour of a metal", "method": {"name": "r²SCAN", "program": "dft", "known_error": "In our tests on 21 metals, its reflectance near 633 nm missed the measured one by 4 percentage points in the median, but by 19 to 28 in copper, TiN and AuAl₂, and in an earlier test by 38 in VN."}, "notes": ["The spectrum is that of independent particles, without local fields or spin–orbit coupling. The free electrons' damping isn't calculated, but taken as 0.1 eV. The transitions between bands are smeared by 0.1 eV, and their lifetimes, which would smooth peaks and dips, are left out.", "A reflectance is a flat surface's at normal incidence, and the colour is that of its mirror reflection in daylight. They and ε are means over polarisations. The film is free-standing and has that mean ε, and the sunlight is AM1.5G. The sphere is far smaller than the wavelength, and a value for a range is a mean over photon energy.", "r²SCAN puts the filled d bands of Au too high, so any transitions from them begin too low, in a true metal by some tenths of an eV.", "The lowest plasmon is taken as the first energy at which ε₁ rises through zero with an ε₂ under 2, or under 5 if that zero is sharp. The strongest peak of energy loss can lie far higher. Over 8 eV ε₁ often grazes zero, so the plasmon can be many eV wide, and another zero could have counted. Its energy hasn't been tested against measurement."], "values": {"unscreened_plasma_energy_of_free_electrons_eV": 5.43, "least_unscreened_plasma_energy_over_polarisations_eV": 5.23, "polarisation_of_plasmon_and_onset": "along c", "lowest_plasmon_eV": 14.17, "interband_onset_eV": null, "reflectance_percent": {"450 nm": 41, "550 nm": 48, "633 nm": 57, "650 nm": 57}, "permittivity_at_633_nm": {"ε1": -5.7, "ε2": 12}, "interband_ε2": {"0.5 eV": 44, "0.75 eV": 29, "1 eV": 22, "1.25 eV": 17, "1.5 eV": 16, "2 eV": 11, "3 eV": 9.7, "5 eV": 6.5}, "plasmonic_quality_−ε1/ε2_at_633_nm": 0.48, "colour_CIELAB": {"L*": 76, "a*": 4, "b*": 10, "C*": 11}, "sunlight_absorbed_by_an_opaque_piece_percent": 40, "daylight_through_a_10_nm_film_percent": 43, "width_of_hyperbolic_range_eV": 0.0, "absorption_of_a_small_sphere_in_water_um2_per_um3": {"400 to 700 nm": 25, "700 to 1350 nm": 6.8}, "mean_interband_ε2_from_800_to_2500_nm": 24}, "structure": {"cell": {"a": 4.269, "c": 9.912}, "sites": [["Ca", "2a", 0, 0, 0], ["Pd", "2c", 0, 0.5, 0.25], ["Au", "2d", 0, 0.5, 0.75], ["Si", "4e", 0, 0, 0.3819]], "relaxed_in": "r²SCAN", "starting_structure": "a calculated one from the Open Quantum Materials Database"}, "ground_state": {"method": "r²SCAN", "program": "dft", "energy_above_hull_meV_per_atom": 0, "magnetic_order": "none"}, "notes_on_the_results": {"notes": ["The free electrons' plasma energy is 5.43 eV (5.2 across c and 5.8 along c). The plasmon is given for light polarised along c, where the crystal conducts best. That polarisation's ε₁ first rises through zero at 2.97 eV, but with an ε₂ of 4.8 that is too damped to count as a plasmon. With such a loss a zero counts only if its width is under a fifth of its energy, and this one's width is 1.45 eV. The lowest zero that is sharp, or has little loss, is the plasmon at 14.17 eV.", "Up to 8 eV, the mean ε₂ of the transitions between bands has a local peak of 11 at 3.2 eV. For light polarised along c, the ε₂ of the transitions between bands is already over 1 at 0.3 eV, the lowest energy that is looked at, so no onset is given. A clear window, in which it stays under 1 just above the plasmon, is looked for only where the plasmon lies under 5 eV.", "At 633 nm, by axis, ε is −2.6 + 12i across c and −12 + 12i along c. Depending on the polarisation, it reflects 50% across c and 70% along c, a contrast of 20 points.", "Between 0.5 and 5 eV, a small sphere of it in water absorbs with its most prominent peak at 2.71 eV, where its cross-section for each volume is 36 μm² per μm³ and ε is −2.9 + 4.0i for the polarisation that absorbs most. By 5 eV that cross-section has risen further, to 67. The sphere's plasmon needs ε₁ near −3.5 and a small ε₂.", "From 5.53 eV to 6.58 eV, ε₁ is negative for one polarisation and positive for another, and that is the widest of several such stretches. But to count as hyperbolic it has to be larger in size than ε₂ in both, and no such range is 0.05 eV wide. Within that stretch it comes nearest at 6.08 eV, where ε is −1.0 + 5.3i across c and 1.1 + 5.5i along c."]}, "run_times": {"this_property": ["r²SCAN single point with independent-particle optics (5 atoms, 600 k-points, 67 bands, k·p interpolation between the k-points): 45 s on 4 vCPUs (AMD EPYC)."]}}